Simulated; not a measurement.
{"step": "AlH(Me-amd)* → Al(Me-amd)* + H*", "abbreviations": {"Me-amd": "N,N'-dimethylacetamidinate, C4H9N2"}, "face": "Cu(111)", "about": "Part of a network of reactions for the thermal atomic layer deposition of Cu on itself. The slab was cut from the crystal at rev-vdW-DF2's lattice (a = 3.608 Å), and is 6.2 Å thick, with its lowest 50% of atoms held. In rev-vdW-DF2's tests of this slab with Cl, CO and an adatom, a finer k-mesh than the energies' moved an energy of adsorption by up to 0.02 eV (1.4%), a wider cell (where the site was the same) by 0.03 eV (2.2%), and more held layers by 0.04 eV (3.0%), where the percentages are of those energies' mean size.", "method": "Plane-wave PAW DFT in our DFT code. rev-vdW-DF2 made the structures and vibrations, from starts that learned potentials proposed, and r²SCAN+rVV10, optB88-vdW and RPBE are single points on those structures. optB88-vdW is close kin to rev-vdW-DF2, so their agreement shows little, and RPBE has no dispersion, so it binds large fragments too weakly. A star marks what is adsorbed. Each fragment is alone in its cell on a clean face, where a film that grows is crowded and rough. Energies are electronic, with no zero-point energy unless they say so. The slab is Cu64, with its lowest 32 atoms held, in a cell of 0.90 nm² by 25 Å, with a dipole correction. Its k-mesh is 2×2 shifted for structures and 4×4 shifted for energies, which are extrapolated from a Gaussian smearing of 0.2 eV. Each energy had a search for lower electronic states. rev-vdW-DF2's also tested for a magnet, and the other methods have spin only where it found one. Wavenumbers are with the slab held still, so by the reduced mass the stretch of a bond to one of its atoms is too low, by up to about half where that atom is much the lighter. Reactants and products are each at their lowest found, and apart, from runs that aren't among those timed here. Atoms count as bonded within 1.22 times the sum of their covalent radii plus 0.1 Å, and hollows of different stacking aren't told apart.", "search": "The learned potential PET-MAD began 18 scans and 40 guesses with the bonds half made, and refined the lowest, which it also tried at 24 other places. Another learned potential climbed from 32 copies of the lowest tops. DFT tried 2 of the lowest paths, and a lower one may exist. Moves between sites and conformers are taken to be faster than the step. One calculator jumped between all these structures, which is the likely cause of any warning on its trajectory's energy.", "known_errors": ["Against 15 barriers of small molecules on Ru, Rh, Ir and NiAl, derived from measurements (three are those of functionals that match molecular beams, one of them RPBE), the mean absolute error was 0.41 eV (46% of the mean size) in rev-vdW-DF2, 0.50 (55%) in r²SCAN+rVV10, 0.35 (39%) in optB88-vdW and 0.16 (18%) in RPBE. On average rev-vdW-DF2 put the 7 from the gas 0.56 eV (77%) too low, the 5 splittings on the surface 0.29 eV (31%) too low and the 3 recombinations 0.28 eV (22%) too high. In rev-vdW-DF2, 29 differences between them of over 0.2 eV (0.87 on average) were 58% off, and 86% had the right sign. So rev-vdW-DF2 missed our pass mark (0.2 eV and 25%, with differences under 50% off and 85% right in sign). RPBE met it. Trends between faces are barely tested. No measured case had a halogen, a precursor or a large ligand, or was on Mo or a silicide.", "In all 26 whole reactions that were checked against tabulated enthalpies (of metal halides, carbonyls and RuO₄), all four methods put the way from the gaseous precursor to the film too far uphill, by a mean 1.6 to 1.9 eV a molecule (47% to 57% of the mean size). Their spread doesn't show this error, and how it's shared among the steps is unknown.", "A random 162 steps were searched again on PET-MAD alone, about three times as hard and from another seed. In rev-vdW-DF2 its top was over 0.1 eV lower (about 14% of a typical barrier) in 24, and that much higher in 11. Only 10 of the lower ones were converged saddles that lead to the products, and those were at most 0.5 eV lower.", "As a test of the program alone, VASP made r²SCAN+rVV10 single points on the same structures for 1099 steps of smaller fragments without spin. Its barriers differed from our DFT code's by a mean 0.004 eV (0.6% of their mean size), and by at most 0.03."], "outcome": "The top is a saddle that was converged on DFT's forces, with a negative curvature along its mode. DFT relaxations from its two sides gave the structures before and after it. Those could stop at 0.05 eV/Å, so either may be a shelf and no true minimum.", "top_above_the_reactants_eV": {"rev-vdW-DF2": 0.11, "r²SCAN+rVV10": 0.11, "optB88-vdW": 0.15, "RPBE": 0.01, "range": "0.14 eV, of values near zero (0.04 eV without RPBE)"}, "reaction_energy_eV": {"rev-vdW-DF2": -0.08, "r²SCAN+rVV10": -0.09, "optB88-vdW": -0.04, "RPBE": -0.2, "range": "0.16 eV, 156% of their mean size (0.05 eV without RPBE)", "signs": "agree"}, "rates": {"about": "By transition-state theory, at kT/h over the highest in free energy of the top and the two sides, with no tunnelling, diffusion or count of equivalent paths. Where two fragments meet, a constant is per site, and is to be multiplied by both coverages. The adsorbate's atoms vibrate harmonically on a rigid slab, with imaginary modes and those under 50 cm⁻¹ raised to that, which understates the entropy of what is loosely bound.", "°C": [200, 300, 400], "forward": {"rev-vdW-DF2_zero_point_change_to_the_top_eV": -0.06, "rev-vdW-DF2_prefactor_over_the_top_at_300_°C_per_s": "2.3e+13", "log10_rate_constant_per_s": {"rev-vdW-DF2": [12.7, 12.9, 13.0], "r²SCAN+rVV10": [12.7, 12.9, 13.0], "optB88-vdW": [12.3, 12.5, 12.7], "RPBE": [13.0, 13.1, 13.1], "range": [0.7, 0.6, 0.4], "range_without_RPBE": [0.4, 0.4, 0.3]}}, "backward": {"rev-vdW-DF2_zero_point_change_to_the_top_eV": -0.05, "rev-vdW-DF2_prefactor_over_the_top_at_300_°C_per_s": "1.6e+13", "log10_rate_constant_per_s": {"rev-vdW-DF2": [11.6, 11.9, 12.2], "r²SCAN+rVV10": [11.5, 11.8, 12.1], "optB88-vdW": [11.6, 11.9, 12.2], "RPBE": [10.6, 11.1, 11.4], "range": [1.0, 0.8, 0.8], "range_without_RPBE": [0.1, 0.1, 0.1]}}}, "in_rev-vdW-DF2": {"apart": {"AlH(Me-amd)*": "Al to 3 Cu; H to 1 Cu", "Al(Me-amd)*": "Al to 3 Cu", "H*": "H to 3 Cu"}, "along_the_path": {"before": {"eV_against_the_top_on_the_structures_mesh": -0.1, "parting_Al1–H17_Å": 1.76, "bonded": "Al to 3 Cu; H to 1 Cu"}, "top": {"eV_against_the_top_on_the_structures_mesh": 0.0, "parting_Al1–H17_Å": 1.95, "bonded": "Al to 3 Cu; H to 1 Cu"}, "after": {"eV_against_the_top_on_the_structures_mesh": -0.19, "parting_Al1–H17_Å": 4.06, "bonded": "Al to 3 Cu; H to 3 Cu"}}, "at_the_top": {"bonds_to_the_slab_Å": {"Al1–Cu(s)": [2.4, 2.46, 2.5], "H17–Cu(s)": [1.64]}, "own_bonds_Å": {"Al1–N6": 1.92, "C2–N6": 1.44, "Al1–C7": 2.35, "N6–C7": 1.34, "C7–C8": 1.49, "Al1–N12": 1.93, "C7–N12": 1.34, "N12–C13": 1.44, "Al1–H17": 1.95}, "bader_charge_e": 0.7, "bader_charges_e": {"Al1": 1.99, "C2": 0.37, "N6": -1.37, "C7": 0.98, "C8": 0.02, "N12": -1.37, "C13": 0.37}, "work_function_eV": {"clean": 5.02, "with_it": 3.19}, "d_band_centre_of_the_bonded_atoms_when_clean_eV": -2.44, "largest_move_of_a_slab_atom_Å": 0.11, "wavenumbers_cm-1": "242i 12 35 41 47 71 83 95 113 126 149 186 221 255 271 321 491 548 558 587 591 798 933 1009 1066 1088 1107 1126 1138 1257 1312 1347 1384 1402 1417 1428 1440 1441 1442 1446 1499 1510 2892 2896 2941 2943 2949 2992 2993 3013 3051", "structure_Å": "Al1 0.00 0.00 1.92; C2 1.42 1.98 3.98; H3 0.82 2.82 4.38; H4 2.14 1.66 4.75; H5 2.00 2.37 3.13; N6 0.61 0.89 3.51; C7 -0.29 0.22 4.24; C8 -0.59 0.45 5.68; H9 0.24 0.96 6.19; H10 -1.49 1.09 5.77; H11 -0.81 -0.50 6.20; N12 -0.93 -0.68 3.47; C13 -2.00 -1.54 3.90; H14 -1.67 -2.26 4.66; H15 -2.86 -0.98 4.30; H16 -2.35 -2.11 3.03; H17 1.12 -1.50 1.38; Cu(s) -1.36 -0.55 -0.06; Cu(s) 1.32 -0.61 0.02; Cu(s) -0.02 1.63 0.02"}}, "run_times": ["a search for a fragment's poses with the learned potential PET-MAD (81 atoms): 876 s on 16 vCPUs (AMD EPYC).", "a search for a step's saddles with the learned potential PET-MAD (81 atoms): 1,547 s on 16 vCPUs (Intel Xeon).", "rev-vdW-DF2 search for a saddle and its ends in our DFT code, with the learned potential PET-MAD choosing the steps, 2 runs (81 atoms): 418 to 520 s each on 16 vCPUs (AMD EPYC).", "rev-vdW-DF2 relaxation of a slab in our DFT code (64 atoms): 33 s on 16 vCPUs (AMD EPYC).", "rev-vdW-DF2 single point on a slab in our DFT code, with a search for lower electronic states, 3 runs (64 to 81 atoms): 22 to 545 s each on 16 vCPUs (AMD EPYC).", "r²SCAN+rVV10 single point on a slab in our DFT code, with a search for lower electronic states, 2 runs (64 to 81 atoms): 210 to 575 s each on 16 vCPUs (AMD EPYC, Intel Xeon).", "optB88-vdW single point on a slab in our DFT code, with a search for lower electronic states, 2 runs (64 to 81 atoms): 73 to 81 s each on 16 vCPUs (AMD EPYC, Intel Xeon).", "RPBE single point on a slab in our DFT code, with a search for lower electronic states, 2 runs (64 to 81 atoms): 50 to 79 s each on 16 vCPUs (AMD EPYC).", "searches for saddles and their ends with a learned potential, and not DFT (81 atoms): 23 s on one shared H100.", "rev-vdW-DF2 force constants of an adsorbate by finite differences in our DFT code, 3 runs (81 atoms): 446 to 1,606 s each on 16 vCPUs (AMD EPYC, Intel Xeon)."]}